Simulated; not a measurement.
{"series": "on several surfaces: Fe(iPr-amd)₂ binds at X–H and loses iPr-amd as HiPr-amd", "what_changes": "the surface", "about": "These values are gathered from the members' own records, and the series may have further members that aren't given here. A pair of members is compared in the methods that have both. The methods disagree on it if two put it in opposite orders, each by more than any stated margin, and it's otherwise too close to tell if one is within that margin. Signs are counted likewise. A percentage is null where the mean size is within the margin. Agreement between methods doesn't show that they're right.", "quantities": [{"quantity": "the barrier from the lowest earlier minimum on the surface to the saddle, in eV", "methods_and_checks": [{"for": ["Si(100)-(2×1), with one H on each dimer atom"], "about": "Plane-wave PAW DFT on slabs in the DFT code, with no zero-point terms. A learned potential proposed the structures, r²SCAN+rVV10 converged them, and any other method is a single point on those. This sort of step hasn't been checked against measurements. Where 17 of our saddles' energies from the gas were set against experiments, mostly for small molecules on silicon and metals, r²SCAN+rVV10 was off by 0.38 eV on average (70% of their mean size), and too low in 16. On the same structures the error was 0.30 eV (55%) in rev-vdW-DF2, 0.28 eV (51%) in RPBE. RPBE has no dispersion term, so can put a state that dispersion binds, as it does a large adsorbed molecule, far too high. The methods' agreement is therefore also counted without it."}, {"for": ["hydroxylated monoclinic HfO₂(-111), with 2.3 terminal OH and 2.3 bridging OH per nm²", "hydroxylated α-Al₂O₃(0001), with 15.3 bridging OH per nm²", "α-cristobalite SiO₂(101) with 4.9 single silanols per nm²", "β-Si₃N₄(0001) with 6.0 NH₂ and 6.0 NH per nm²"], "about": "Plane-wave PAW DFT on slabs in the DFT code, with no zero-point terms. A learned potential proposed the structures, r²SCAN+rVV10 converged them, and any other method is a single point on those. This sort of step missed our check against measurements. Against 4 measured apparent activation energies, of silanes with silica's OH and of water with Al–CH₃, with zero-point terms added, r²SCAN+rVV10 was off by 0.27 eV on average (31% of their mean size), and too low in 2. On the same structures the error was 0.26 eV (30%) in HSE06-D3(BJ), 0.28 eV (33%) in rev-vdW-DF2, 0.48 eV (56%) in RPBE. Of 5 differences over 0.3 eV between those cases, r²SCAN+rVV10 had the right sign in 3, and was off by 0.45 eV (55%) on average. One reference was measured in supercritical CO₂, and one is our slope through two measured rates. No barrier of a metal precursor, or on a nitride, was checked. As a rough test of energies, one molecule's ligand exchanges in r²SCAN+rVV10 released this share of a whole cycle's measured heat, which includes the film's condensation: 72% for Al₂O₃. RPBE has no dispersion term, so can put a state that dispersion binds, as it does a large adsorbed molecule, far too high. The methods' agreement is therefore also counted without it."}], "members": [{"member": "Si(100)-(2×1), with one H on each dimer atom", "note": "Its own record lists a doubt.", "r²SCAN+rVV10": 0.6, "HSE06-D3(BJ)": 0.73, "rev-vdW-DF2": 0.57, "RPBE": 1.68}, {"member": "hydroxylated monoclinic HfO₂(-111), with 2.3 terminal OH and 2.3 bridging OH per nm²", "note": "Its value was withheld."}, {"member": "hydroxylated α-Al₂O₃(0001), with 15.3 bridging OH per nm²", "note": "Its own record lists a doubt.", "r²SCAN+rVV10": 0.31, "HSE06-D3(BJ)": 0.34, "rev-vdW-DF2": 0.28, "RPBE": 0.54, "ωB97M-V": 0.44}, {"member": "α-cristobalite SiO₂(101) with 4.9 single silanols per nm²", "r²SCAN+rVV10": 0.2, "HSE06-D3(BJ)": 0.16, "rev-vdW-DF2": 0.2, "RPBE": 0.39, "ωB97M-V": 0.2}, {"member": "β-Si₃N₄(0001) with 6.0 NH₂ and 6.0 NH per nm²", "r²SCAN+rVV10": 0.59, "HSE06-D3(BJ)": 0.55, "rev-vdW-DF2": 0.82, "RPBE": 2.09, "ωB97M-V": 0.52}], "agreement": {"margin": 0.03, "all methods but RPBE": {"on_each_member's_sign": {"agree": 4, "disagree": 0}, "on_each_pair's_order": {"agree": 5, "disagree": 1}}, "all methods": {"on_each_member's_sign": {"agree": 4, "disagree": 0}, "on_each_pair's_order": {"agree": 5, "disagree": 1}}, "HSE06-D3(BJ) against r²SCAN+rVV10": {"on_each_member's_sign": {"agree": 4, "disagree": 0}, "on_each_pair's_order": {"agree": 5, "disagree": 0, "too_close_to_tell": 1}, "mean_difference": 0.02, "mean_absolute_difference_as_percent_of_the_mean_size": 14.1, "mean_absolute_difference_in_changes_between_members_as_percent_of_their_mean_size": 39.2}, "rev-vdW-DF2 against r²SCAN+rVV10": {"on_each_member's_sign": {"agree": 4, "disagree": 0}, "on_each_pair's_order": {"agree": 5, "disagree": 0, "too_close_to_tell": 1}, "mean_difference": 0.0425, "mean_absolute_difference_as_percent_of_the_mean_size": 17.1, "mean_absolute_difference_in_changes_between_members_as_percent_of_their_mean_size": 54.7}, "ωB97M-V against r²SCAN+rVV10": {"on_each_member's_sign": {"agree": 3, "disagree": 0}, "on_each_pair's_order": {"agree": 3, "disagree": 0}, "mean_difference": 0.02, "mean_absolute_difference_as_percent_of_the_mean_size": 18.2, "mean_absolute_difference_in_changes_between_members_as_percent_of_their_mean_size": 51.3}, "RPBE against r²SCAN+rVV10": {"on_each_member's_sign": {"agree": 4, "disagree": 0}, "on_each_pair's_order": {"agree": 5, "disagree": 0, "too_close_to_tell": 1}, "mean_difference": 0.75, "mean_absolute_difference_as_percent_of_the_mean_size": 176.5, "mean_absolute_difference_in_changes_between_members_as_percent_of_their_mean_size": 323.0}}}, {"quantity": "the largest rise on the whole way from the reactants to the products, any desorption included, in eV", "methods_and_checks": [{"for": ["Si(100)-(2×1), with one H on each dimer atom"], "about": "Plane-wave PAW DFT on slabs in the DFT code, with no zero-point terms. A learned potential proposed the structures, r²SCAN+rVV10 converged them, and any other method is a single point on those. This sort of step hasn't been checked against measurements. Where 17 of our saddles' energies from the gas were set against experiments, mostly for small molecules on silicon and metals, r²SCAN+rVV10 was off by 0.38 eV on average (70% of their mean size), and too low in 16. On the same structures the error was 0.30 eV (55%) in rev-vdW-DF2, 0.28 eV (51%) in RPBE. RPBE has no dispersion term, so can put a state that dispersion binds, as it does a large adsorbed molecule, far too high. The methods' agreement is therefore also counted without it."}, {"for": ["hydroxylated monoclinic HfO₂(-111), with 2.3 terminal OH and 2.3 bridging OH per nm²", "hydroxylated α-Al₂O₃(0001), with 15.3 bridging OH per nm²", "α-cristobalite SiO₂(101) with 4.9 single silanols per nm²", "β-Si₃N₄(0001) with 6.0 NH₂ and 6.0 NH per nm²"], "about": "Plane-wave PAW DFT on slabs in the DFT code, with no zero-point terms. A learned potential proposed the structures, r²SCAN+rVV10 converged them, and any other method is a single point on those. This sort of step missed our check against measurements. Against 4 measured apparent activation energies, of silanes with silica's OH and of water with Al–CH₃, with zero-point terms added, r²SCAN+rVV10 was off by 0.27 eV on average (31% of their mean size), and too low in 2. On the same structures the error was 0.26 eV (30%) in HSE06-D3(BJ), 0.28 eV (33%) in rev-vdW-DF2, 0.48 eV (56%) in RPBE. Of 5 differences over 0.3 eV between those cases, r²SCAN+rVV10 had the right sign in 3, and was off by 0.45 eV (55%) on average. One reference was measured in supercritical CO₂, and one is our slope through two measured rates. No barrier of a metal precursor, or on a nitride, was checked. As a rough test of energies, one molecule's ligand exchanges in r²SCAN+rVV10 released this share of a whole cycle's measured heat, which includes the film's condensation: 72% for Al₂O₃. RPBE has no dispersion term, so can put a state that dispersion binds, as it does a large adsorbed molecule, far too high. The methods' agreement is therefore also counted without it."}], "members": [{"member": "Si(100)-(2×1), with one H on each dimer atom", "note": "Its own record lists a doubt.", "r²SCAN+rVV10": 1.52, "HSE06-D3(BJ)": 1.59, "rev-vdW-DF2": 1.41, "RPBE": 2.77}, {"member": "hydroxylated monoclinic HfO₂(-111), with 2.3 terminal OH and 2.3 bridging OH per nm²", "note": "Its own record lists a doubt.", "r²SCAN+rVV10": 1.3, "HSE06-D3(BJ)": 1.38, "rev-vdW-DF2": 0.89, "RPBE": 2.36, "ωB97M-V": 1.58}, {"member": "hydroxylated α-Al₂O₃(0001), with 15.3 bridging OH per nm²", "note": "Its own record lists a doubt.", "r²SCAN+rVV10": 0.95, "HSE06-D3(BJ)": 0.97, "rev-vdW-DF2": 0.77, "RPBE": 2.65, "ωB97M-V": 1.14}, {"member": "α-cristobalite SiO₂(101) with 4.9 single silanols per nm²", "r²SCAN+rVV10": 1.52, "HSE06-D3(BJ)": 1.47, "rev-vdW-DF2": 1.45, "RPBE": 1.08, "ωB97M-V": 1.53}, {"member": "β-Si₃N₄(0001) with 6.0 NH₂ and 6.0 NH per nm²", "r²SCAN+rVV10": 1.24, "HSE06-D3(BJ)": 1.19, "rev-vdW-DF2": 1.27, "RPBE": 2.65, "ωB97M-V": 1.25}], "agreement": {"margin": 0.03, "all methods but RPBE": {"on_each_member's_sign": {"agree": 5, "disagree": 0}, "on_each_pair's_order": {"agree": 7, "disagree": 3}}, "all methods": {"on_each_member's_sign": {"agree": 5, "disagree": 0}, "on_each_pair's_order": {"agree": 3, "disagree": 6, "too_close_to_tell": 1}}, "HSE06-D3(BJ) against r²SCAN+rVV10": {"on_each_member's_sign": {"agree": 5, "disagree": 0}, "on_each_pair's_order": {"agree": 9, "disagree": 0, "too_close_to_tell": 1}, "mean_difference": 0.014, "mean_absolute_difference_as_percent_of_the_mean_size": 4.1, "mean_absolute_difference_in_changes_between_members_as_percent_of_their_mean_size": 26.8}, "rev-vdW-DF2 against r²SCAN+rVV10": {"on_each_member's_sign": {"agree": 5, "disagree": 0}, "on_each_pair's_order": {"agree": 8, "disagree": 1, "too_close_to_tell": 1}, "mean_difference": -0.148, "mean_absolute_difference_as_percent_of_the_mean_size": 12.3, "mean_absolute_difference_in_changes_between_members_as_percent_of_their_mean_size": 69.7}, "ωB97M-V against r²SCAN+rVV10": {"on_each_member's_sign": {"agree": 4, "disagree": 0}, "on_each_pair's_order": {"agree": 5, "disagree": 1}, "mean_difference": 0.122, "mean_absolute_difference_as_percent_of_the_mean_size": 9.8, "mean_absolute_difference_in_changes_between_members_as_percent_of_their_mean_size": 55.9}, "RPBE against r²SCAN+rVV10": {"on_each_member's_sign": {"agree": 5, "disagree": 0}, "on_each_pair's_order": {"agree": 3, "disagree": 5, "too_close_to_tell": 2}, "mean_difference": 0.996, "mean_absolute_difference_as_percent_of_the_mean_size": 89.7, "mean_absolute_difference_in_changes_between_members_as_percent_of_their_mean_size": 326.1}}}, {"quantity": "the saddle's energy from the gas, in eV", "methods_and_checks": [{"for": ["Si(100)-(2×1), with one H on each dimer atom"], "about": "Plane-wave PAW DFT on slabs in the DFT code, with no zero-point terms. A learned potential proposed the structures, r²SCAN+rVV10 converged them, and any other method is a single point on those. This sort of step hasn't been checked against measurements. Where 17 of our saddles' energies from the gas were set against experiments, mostly for small molecules on silicon and metals, r²SCAN+rVV10 was off by 0.38 eV on average (70% of their mean size), and too low in 16. On the same structures the error was 0.30 eV (55%) in rev-vdW-DF2, 0.28 eV (51%) in RPBE. RPBE has no dispersion term, so can put a state that dispersion binds, as it does a large adsorbed molecule, far too high. The methods' agreement is therefore also counted without it."}, {"for": ["hydroxylated monoclinic HfO₂(-111), with 2.3 terminal OH and 2.3 bridging OH per nm²", "hydroxylated α-Al₂O₃(0001), with 15.3 bridging OH per nm²", "α-cristobalite SiO₂(101) with 4.9 single silanols per nm²", "β-Si₃N₄(0001) with 6.0 NH₂ and 6.0 NH per nm²"], "about": "Plane-wave PAW DFT on slabs in the DFT code, with no zero-point terms. A learned potential proposed the structures, r²SCAN+rVV10 converged them, and any other method is a single point on those. This sort of step missed our check against measurements. Against 4 measured apparent activation energies, of silanes with silica's OH and of water with Al–CH₃, with zero-point terms added, r²SCAN+rVV10 was off by 0.27 eV on average (31% of their mean size), and too low in 2. On the same structures the error was 0.26 eV (30%) in HSE06-D3(BJ), 0.28 eV (33%) in rev-vdW-DF2, 0.48 eV (56%) in RPBE. Of 5 differences over 0.3 eV between those cases, r²SCAN+rVV10 had the right sign in 3, and was off by 0.45 eV (55%) on average. One reference was measured in supercritical CO₂, and one is our slope through two measured rates. No barrier of a metal precursor, or on a nitride, was checked. As a rough test of energies, one molecule's ligand exchanges in r²SCAN+rVV10 released this share of a whole cycle's measured heat, which includes the film's condensation: 72% for Al₂O₃. RPBE has no dispersion term, so can put a state that dispersion binds, as it does a large adsorbed molecule, far too high. The methods' agreement is therefore also counted without it."}], "members": [{"member": "Si(100)-(2×1), with one H on each dimer atom", "note": "Its own record lists a doubt.", "r²SCAN+rVV10": -0.29, "HSE06-D3(BJ)": -0.38, "rev-vdW-DF2": -0.23, "RPBE": 2.77}, {"member": "hydroxylated monoclinic HfO₂(-111), with 2.3 terminal OH and 2.3 bridging OH per nm²", "note": "Its value was withheld."}, {"member": "hydroxylated α-Al₂O₃(0001), with 15.3 bridging OH per nm²", "note": "Its own record lists a doubt.", "r²SCAN+rVV10": -0.98, "HSE06-D3(BJ)": -1.18, "rev-vdW-DF2": -0.58, "RPBE": 2.65, "ωB97M-V": -1.18}, {"member": "α-cristobalite SiO₂(101) with 4.9 single silanols per nm²", "r²SCAN+rVV10": -1.1, "HSE06-D3(BJ)": -1.21, "rev-vdW-DF2": -0.85, "RPBE": 1.08, "ωB97M-V": -1.21}, {"member": "β-Si₃N₄(0001) with 6.0 NH₂ and 6.0 NH per nm²", "r²SCAN+rVV10": -0.36, "HSE06-D3(BJ)": -0.47, "rev-vdW-DF2": 0.0, "RPBE": 2.65, "ωB97M-V": -0.54}], "agreement": {"margin": 0.03, "all methods but RPBE": {"on_each_member's_sign": {"agree": 3, "disagree": 0, "too_close_to_tell": 1}, "on_each_pair's_order": {"agree": 4, "disagree": 1, "too_close_to_tell": 1}}, "all methods": {"on_each_member's_sign": {"agree": 0, "disagree": 4}, "on_each_pair's_order": {"agree": 3, "disagree": 1, "too_close_to_tell": 2}}, "HSE06-D3(BJ) against r²SCAN+rVV10": {"on_each_member's_sign": {"agree": 4, "disagree": 0}, "on_each_pair's_order": {"agree": 5, "disagree": 0, "too_close_to_tell": 1}, "mean_difference": -0.127, "mean_absolute_difference_as_percent_of_the_mean_size": 18.7, "mean_absolute_difference_in_changes_between_members_as_percent_of_their_mean_size": 10.8}, "rev-vdW-DF2 against r²SCAN+rVV10": {"on_each_member's_sign": {"agree": 3, "disagree": 0, "too_close_to_tell": 1}, "on_each_pair's_order": {"agree": 5, "disagree": 1}, "mean_difference": 0.268, "mean_absolute_difference_as_percent_of_the_mean_size": 39.2, "mean_absolute_difference_in_changes_between_members_as_percent_of_their_mean_size": 37.0}, "ωB97M-V against r²SCAN+rVV10": {"on_each_member's_sign": {"agree": 3, "disagree": 0}, "on_each_pair's_order": {"agree": 2, "disagree": 0, "too_close_to_tell": 1}, "mean_difference": -0.163, "mean_absolute_difference_as_percent_of_the_mean_size": 20.1, "mean_absolute_difference_in_changes_between_members_as_percent_of_their_mean_size": 12.2}, "RPBE against r²SCAN+rVV10": {"on_each_member's_sign": {"agree": 0, "disagree": 4}, "on_each_pair's_order": {"agree": 5, "disagree": 0, "too_close_to_tell": 1}, "mean_difference": 2.97, "mean_absolute_difference_as_percent_of_the_mean_size": 435.2, "mean_absolute_difference_in_changes_between_members_as_percent_of_their_mean_size": 144.3}}}, {"quantity": "the adsorption energy, in eV", "methods_and_checks": [{"for": ["Si(100)-(2×1), with one H on each dimer atom"], "about": "Plane-wave PAW DFT on slabs in the DFT code, with no zero-point terms. A learned potential proposed the structures, r²SCAN+rVV10 converged them, and any other method is a single point on those. This sort of step hasn't been checked against measurements. Where 17 of our saddles' energies from the gas were set against experiments, mostly for small molecules on silicon and metals, r²SCAN+rVV10 was off by 0.38 eV on average (70% of their mean size), and too low in 16. On the same structures the error was 0.30 eV (55%) in rev-vdW-DF2, 0.28 eV (51%) in RPBE. RPBE has no dispersion term, so can put a state that dispersion binds, as it does a large adsorbed molecule, far too high. The methods' agreement is therefore also counted without it."}, {"for": ["hydroxylated monoclinic HfO₂(-111), with 2.3 terminal OH and 2.3 bridging OH per nm²", "hydroxylated α-Al₂O₃(0001), with 15.3 bridging OH per nm²", "α-cristobalite SiO₂(101) with 4.9 single silanols per nm²", "β-Si₃N₄(0001) with 6.0 NH₂ and 6.0 NH per nm²"], "about": "Plane-wave PAW DFT on slabs in the DFT code, with no zero-point terms. A learned potential proposed the structures, r²SCAN+rVV10 converged them, and any other method is a single point on those. This sort of step missed our check against measurements. Against 4 measured apparent activation energies, of silanes with silica's OH and of water with Al–CH₃, with zero-point terms added, r²SCAN+rVV10 was off by 0.27 eV on average (31% of their mean size), and too low in 2. On the same structures the error was 0.26 eV (30%) in HSE06-D3(BJ), 0.28 eV (33%) in rev-vdW-DF2, 0.48 eV (56%) in RPBE. Of 5 differences over 0.3 eV between those cases, r²SCAN+rVV10 had the right sign in 3, and was off by 0.45 eV (55%) on average. One reference was measured in supercritical CO₂, and one is our slope through two measured rates. No barrier of a metal precursor, or on a nitride, was checked. As a rough test of energies, one molecule's ligand exchanges in r²SCAN+rVV10 released this share of a whole cycle's measured heat, which includes the film's condensation: 72% for Al₂O₃. RPBE has no dispersion term, so can put a state that dispersion binds, as it does a large adsorbed molecule, far too high. The methods' agreement is therefore also counted without it."}], "members": [{"member": "Si(100)-(2×1), with one H on each dimer atom", "note": "Its own record lists a doubt.", "r²SCAN+rVV10": -0.88, "HSE06-D3(BJ)": -1.11, "rev-vdW-DF2": -0.81, "RPBE": 1.09}, {"member": "hydroxylated monoclinic HfO₂(-111), with 2.3 terminal OH and 2.3 bridging OH per nm²", "note": "Its own record lists a doubt.", "r²SCAN+rVV10": -1.93, "HSE06-D3(BJ)": -2.21, "rev-vdW-DF2": -1.27, "RPBE": 1.87, "ωB97M-V": -2.27}, {"member": "hydroxylated α-Al₂O₃(0001), with 15.3 bridging OH per nm²", "note": "Its own record lists a doubt.", "r²SCAN+rVV10": -1.29, "HSE06-D3(BJ)": -1.52, "rev-vdW-DF2": -0.86, "RPBE": 2.11, "ωB97M-V": -1.61}, {"member": "α-cristobalite SiO₂(101) with 4.9 single silanols per nm²", "r²SCAN+rVV10": -1.3, "HSE06-D3(BJ)": -1.37, "rev-vdW-DF2": -1.04, "RPBE": 0.7, "ωB97M-V": -1.4}, {"member": "β-Si₃N₄(0001) with 6.0 NH₂ and 6.0 NH per nm²", "r²SCAN+rVV10": -0.95, "HSE06-D3(BJ)": -1.03, "rev-vdW-DF2": -0.81, "RPBE": 0.56, "ωB97M-V": -1.06}], "agreement": {"margin": 0.03, "all methods but RPBE": {"on_each_member's_sign": {"agree": 5, "disagree": 0}, "on_each_pair's_order": {"agree": 8, "disagree": 2}}, "all methods": {"on_each_member's_sign": {"agree": 0, "disagree": 5}, "on_each_pair's_order": {"agree": 2, "disagree": 8}}, "HSE06-D3(BJ) against r²SCAN+rVV10": {"on_each_member's_sign": {"agree": 5, "disagree": 0}, "on_each_pair's_order": {"agree": 8, "disagree": 1, "too_close_to_tell": 1}, "mean_difference": -0.178, "mean_absolute_difference_as_percent_of_the_mean_size": 14.0, "mean_absolute_difference_in_changes_between_members_as_percent_of_their_mean_size": 23.3}, "rev-vdW-DF2 against r²SCAN+rVV10": {"on_each_member's_sign": {"agree": 5, "disagree": 0}, "on_each_pair's_order": {"agree": 8, "disagree": 0, "too_close_to_tell": 2}, "mean_difference": 0.312, "mean_absolute_difference_as_percent_of_the_mean_size": 24.6, "mean_absolute_difference_in_changes_between_members_as_percent_of_their_mean_size": 60.0}, "ωB97M-V against r²SCAN+rVV10": {"on_each_member's_sign": {"agree": 4, "disagree": 0}, "on_each_pair's_order": {"agree": 5, "disagree": 0, "too_close_to_tell": 1}, "mean_difference": -0.218, "mean_absolute_difference_as_percent_of_the_mean_size": 15.9, "mean_absolute_difference_in_changes_between_members_as_percent_of_their_mean_size": 31.5}, "RPBE against r²SCAN+rVV10": {"on_each_member's_sign": {"agree": 0, "disagree": 5}, "on_each_pair's_order": {"agree": 3, "disagree": 6, "too_close_to_tell": 1}, "mean_difference": 2.54, "mean_absolute_difference_as_percent_of_the_mean_size": 199.7, "mean_absolute_difference_in_changes_between_members_as_percent_of_their_mean_size": 245.3}}}, {"quantity": "the reaction energy, in eV", "methods_and_checks": [{"for": ["Si(100)-(2×1), with one H on each dimer atom"], "about": "Plane-wave PAW DFT on slabs in the DFT code, with no zero-point terms. A learned potential proposed the structures, r²SCAN+rVV10 converged them, and any other method is a single point on those. This sort of step hasn't been checked against measurements. Where 17 of our saddles' energies from the gas were set against experiments, mostly for small molecules on silicon and metals, r²SCAN+rVV10 was off by 0.38 eV on average (70% of their mean size), and too low in 16. On the same structures the error was 0.30 eV (55%) in rev-vdW-DF2, 0.28 eV (51%) in RPBE. RPBE has no dispersion term, so can put a state that dispersion binds, as it does a large adsorbed molecule, far too high. The methods' agreement is therefore also counted without it."}, {"for": ["hydroxylated monoclinic HfO₂(-111), with 2.3 terminal OH and 2.3 bridging OH per nm²", "hydroxylated α-Al₂O₃(0001), with 15.3 bridging OH per nm²", "α-cristobalite SiO₂(101) with 4.9 single silanols per nm²", "β-Si₃N₄(0001) with 6.0 NH₂ and 6.0 NH per nm²"], "about": "Plane-wave PAW DFT on slabs in the DFT code, with no zero-point terms. A learned potential proposed the structures, r²SCAN+rVV10 converged them, and any other method is a single point on those. This sort of step missed our check against measurements. Against 4 measured apparent activation energies, of silanes with silica's OH and of water with Al–CH₃, with zero-point terms added, r²SCAN+rVV10 was off by 0.27 eV on average (31% of their mean size), and too low in 2. On the same structures the error was 0.26 eV (30%) in HSE06-D3(BJ), 0.28 eV (33%) in rev-vdW-DF2, 0.48 eV (56%) in RPBE. Of 5 differences over 0.3 eV between those cases, r²SCAN+rVV10 had the right sign in 3, and was off by 0.45 eV (55%) on average. One reference was measured in supercritical CO₂, and one is our slope through two measured rates. No barrier of a metal precursor, or on a nitride, was checked. As a rough test of energies, one molecule's ligand exchanges in r²SCAN+rVV10 released this share of a whole cycle's measured heat, which includes the film's condensation: 72% for Al₂O₃. RPBE has no dispersion term, so can put a state that dispersion binds, as it does a large adsorbed molecule, far too high. The methods' agreement is therefore also counted without it."}], "members": [{"member": "Si(100)-(2×1), with one H on each dimer atom", "note": "Its own record lists a doubt.", "r²SCAN+rVV10": 0.26, "HSE06-D3(BJ)": 0.06, "rev-vdW-DF2": 0.25, "RPBE": 0.47}, {"member": "hydroxylated monoclinic HfO₂(-111), with 2.3 terminal OH and 2.3 bridging OH per nm²", "note": "Its own record lists a doubt. In RPBE another of its products lies lower.", "r²SCAN+rVV10": -1.37, "HSE06-D3(BJ)": -1.34, "rev-vdW-DF2": -0.89, "RPBE": 0.7, "ωB97M-V": -1.49}, {"member": "hydroxylated α-Al₂O₃(0001), with 15.3 bridging OH per nm²", "note": "Its own record lists a doubt.", "r²SCAN+rVV10": -0.7, "HSE06-D3(BJ)": -0.97, "rev-vdW-DF2": -0.38, "RPBE": 0.59, "ωB97M-V": -0.89}, {"member": "α-cristobalite SiO₂(101) with 4.9 single silanols per nm²", "r²SCAN+rVV10": -0.72, "HSE06-D3(BJ)": -0.82, "rev-vdW-DF2": -0.49, "RPBE": 0.16, "ωB97M-V": -0.84}, {"member": "β-Si₃N₄(0001) with 6.0 NH₂ and 6.0 NH per nm²", "note": "In RPBE another of its products lies lower.", "r²SCAN+rVV10": -0.04, "HSE06-D3(BJ)": -0.24, "rev-vdW-DF2": 0.23, "RPBE": 1.21, "ωB97M-V": -0.19}], "agreement": {"margin": 0.03, "all methods but RPBE": {"on_each_member's_sign": {"agree": 4, "disagree": 1}, "on_each_pair's_order": {"agree": 8, "disagree": 1, "too_close_to_tell": 1}}, "all methods": {"on_each_member's_sign": {"agree": 1, "disagree": 4}, "on_each_pair's_order": {"agree": 4, "disagree": 6}}, "HSE06-D3(BJ) against r²SCAN+rVV10": {"on_each_member's_sign": {"agree": 5, "disagree": 0}, "on_each_pair's_order": {"agree": 9, "disagree": 0, "too_close_to_tell": 1}, "mean_difference": -0.148, "mean_absolute_difference_as_percent_of_the_mean_size": 25.9, "mean_absolute_difference_in_changes_between_members_as_percent_of_their_mean_size": 17.8}, "rev-vdW-DF2 against r²SCAN+rVV10": {"on_each_member's_sign": {"agree": 4, "disagree": 1}, "on_each_pair's_order": {"agree": 8, "disagree": 0, "too_close_to_tell": 2}, "mean_difference": 0.258, "mean_absolute_difference_as_percent_of_the_mean_size": 42.4, "mean_absolute_difference_in_changes_between_members_as_percent_of_their_mean_size": 27.2}, "ωB97M-V against r²SCAN+rVV10": {"on_each_member's_sign": {"agree": 4, "disagree": 0}, "on_each_pair's_order": {"agree": 5, "disagree": 0, "too_close_to_tell": 1}, "mean_difference": -0.145, "mean_absolute_difference_as_percent_of_the_mean_size": 20.5, "mean_absolute_difference_in_changes_between_members_as_percent_of_their_mean_size": 6.0}, "RPBE against r²SCAN+rVV10": {"on_each_member's_sign": {"agree": 1, "disagree": 4}, "on_each_pair's_order": {"agree": 4, "disagree": 5, "too_close_to_tell": 1}, "mean_difference": 1.14, "mean_absolute_difference_as_percent_of_the_mean_size": 184.5, "mean_absolute_difference_in_changes_between_members_as_percent_of_their_mean_size": 104.8}}}]}